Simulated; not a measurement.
{"formula": "Cs2MoF7", "space_group": "C2/c", "property": "effective masses", "method": {"name": "r²SCAN+U without spin–orbit coupling or phonons, as the bare bands' conductivity masses, averaged over each edge's carriers at 300 K", "program": "The DFT code and BoltzTraP2 26.3.1"}, "notes": ["A carrier's mass is the harmonic mean over directions.", "The distance to the next band is the least at one k-point, among the states within 0.1 eV of the edge.", "A density-of-states mass is that of one band with both spins which would hold as many carriers.", "The moments are held in their order, which a real crystal may have lost at 300 K. Another order, even of nearly the same energy, can halve or double a heavy mass.", "Values are capped at 50 mₑ. A heavier mass is only rough, and the interpolation's noise can make it far too light.", "These masses can depend strongly on the U, and with the same U two codes differed by a quarter in one of our tests. Real carriers in such a crystal may hop as small polarons, which are left out.", "Coordinates of k are in the reciprocal axes of the conventional cell.", "The remaining notes are on the crystal's structure and ground state.", "The gap in r²SCAN+U may be too narrow, but a U on Mo or W can also open a gap in a crystal that is really a metal.", "r²SCAN+U can choose the wrong magnetic order, or give one to a crystal that really has none.", "A U can give moments to a compound with one d electron that really has none, as it does the metal SrVO₃, and VO₂, whose ions really pair."], "caution": "Some of these results are doubtful; see the notes after them.", "values": {"electron_mass_mₑ": "over 50", "electron_masses_by_direction_mₑ": {"at 10° from c": "over 50", "along b": "over 50", "at 10° from the normal to the bc plane": "over 50"}, "electron_density_of_states_mass_mₑ": 22, "effective_density_of_conduction_states_at_300_K_per_cm3": 2.6e+21, "conduction_bottom_at": "zone-boundary point k = (0.5, 0.5, 0)", "distance_to_the_next_conduction_band_of_its_spin_eV": 0.0, "distance_to_the_conduction_bottom_of_the_other_spin_eV": 0.59, "hole_mass_mₑ": "over 50", "hole_masses_by_direction_mₑ": {"along b": "over 50", "at 4° from a": "over 50", "at 4° from the normal to the ab plane": "over 50"}, "hole_density_of_states_mass_mₑ": 20, "effective_density_of_valence_states_at_300_K_per_cm3": 2.3e+21, "valence_top_at": "Γ", "distance_to_the_next_valence_band_of_its_spin_eV": 0.0, "distance_to_the_valence_top_of_the_other_spin_eV": 1.63}, "structure": {"cell": {"a": 15.056, "b": 6.626, "c": 10.911, "beta": 136.91}, "sites": [["Cs", "8f", 0.1633, 0.199, 0.247], ["Mo", "4e", 0, 0.7201, 0.25], ["F", "4e", 0, 0.4192, 0.25], ["F", "8f", 0.0835, 0.0379, 0.9074], ["F", "8f", 0.0869, 0.2872, 0.68], ["F", "8f", 0.1586, 0.3663, 0.9842]], "relaxed_in": "r²SCAN+U (U = 2.7 eV on Mo)", "starting_structure": "a calculated one from the Alexandria database"}, "ground_state": {"method": "r²SCAN+U", "program": "dft", "energy_above_hull_meV_per_atom": 0, "magnetic_order": "ferromagnetic", "kind_of_order_is_decided_in_this_method": false}, "notes_on_the_results": {"notes": ["Electrons, whose edge lies at the zone-boundary point k = (0.5, 0.5, 0): 110 mₑ at 10° from c, 160 along b and 580 at 10° from the normal to the bc plane, with a harmonic mean of 180. Their density-of-states mass, that of one band with both spins which would hold as many carriers as all their valleys do, is 21.9 mₑ. At the edge's own wavevector, the next band of its spin lies 0.03 eV higher. Among the states within 0.1 eV of the edge, that vertical distance falls to zero. The other spin's edge lies about 0.59 eV higher.", "Holes, whose edge lies at Γ: 72 mₑ along b, 120 at 4° from a and 330 at 4° from the normal to the ab plane, with a harmonic mean of 120. Their density-of-states mass, that of one band with both spins which would hold as many carriers as all their valleys do, is 20.1 mₑ. At the edge's own wavevector, the next band of its spin lies 0.02 eV lower. Among the states within 0.1 eV of the edge, that vertical distance falls to zero. The other spin's edge lies about 1.63 eV lower.", "The remaining notes are on the crystal's structure and ground state.", "The magnetic order is undecided, since the lowest states are too close to rank with confidence."], "on_the_method": {"known_error": "We have no test on magnets or on bands as narrow as its electrons' and holes', whose masses depend strongly on the functional and the U, and whose real carriers often hop as small polarons."}}, "run_times": {"this_property": ["r²SCAN+U single point with band energies, 5 runs (20 atoms, 108 k-points, spin-polarised): from 8 s (bands at 2 k-points) to 88 s (bands at 320 k-points) on 16 vCPUs, summing to 4.1 min.", "BoltzTraP2, band interpolation and Boltzmann transport (20 atoms, 4 bands, 50 irreducible k-points): 3 s on 4 vCPUs (AMD EPYC).", "Together these used 65 vCPU-minutes."]}}